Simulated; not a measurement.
{"formula": "SrBi2SnS6", "space_group": "R3", "property": "band gap under pressure", "method": {"name": "r²SCAN+rVV10, from cells of slightly less and more volume with the shape and atoms relaxed, at 0 K", "program": "dft", "known_error": "In our tests of r²SCAN on nine mostly stiff crystals without moments, the gap's dE/d ln V was on average 1.0 eV from the measured one and its dE/dP 7 meV per GPa, though a soft crystal's error per GPa can be many times that."}, "notes": ["The slopes leave out spin–orbit coupling, which can change them.", "The remaining notes are on the crystal's structure and ground state.", "Without spin–orbit coupling, the gap in r²SCAN+rVV10 of a compound of Pb, Bi or Po can be far wider than the real one, as it is in PbTe and Bi₂Te₃.", "With spin–orbit coupling a gap in r²SCAN+rVV10 is usually too narrow, so it needn't be nearer the real one than the gap without."], "caution": "Some of these results are doubtful; see the notes after them.", "structure": {"cell": {"a": 7.027, "c": 18.532}, "sites": [["Sr", "3a", 0, 0, 0], ["Bi", "3a", 0, 0, 0.2047], ["Bi", "3a", 0, 0, 0.7132], ["Sn", "3a", 0, 0, 0.5136], ["S", "9b", 0.0382, 0.3371, 0.1102], ["S", "9b", 0.0629, 0.6836, 0.272]], "relaxed_in": "r²SCAN+rVV10", "starting_structure": "a calculated one from the Alexandria database"}, "values": {"gap_slope_with_pressure_meV_per_GPa": null, "gap_slope_with_log_volume_eV": null, "least_direct_gap_slope_with_log_volume_eV": -1.13, "hydrostatic_bulk_modulus_GPa": 58.4}, "ground_state": {"method": "r²SCAN+rVV10", "program": "dft", "energy_above_hull_meV_per_atom": 90, "band_gap_eV": 1.33, "band_gap_with_spin_orbit_eV": 1.04, "magnetic_order": "none"}, "notes_on_the_results": {"notes": ["With 2% less and more volume (steps of 0.02 in ln V), and the shape and atoms relaxed, the pressure changes by +1.23 and −1.10 GPa, which is a bulk modulus of 58.4 GPa. Each 1% of volume changes a by 0.27% and c by 0.46%.", "The r²SCAN+rVV10 gap changes by −10 meV when squeezed and by +18 meV when stretched. Those make no single slope. The squeezed side alone gives a dE/d ln V of 0.49 eV and the stretched side 0.91, and neither counts as a result.", "The least direct gap changes by +25 meV when squeezed and by −20 meV when stretched, so its dE/d ln V is −1.13 eV and its dE/dP is 19.4 meV per GPa."]}, "run_times": {"this_property": ["r²SCAN+rVV10 relaxation in a fixed cell, 7 runs (10 atoms, 162 k-points): from 14 s (4 steps) to 25 s (6 steps) on 16 vCPUs (AMD EPYC), summing to 2.0 min.", "r²SCAN+rVV10 single point with band energies, 3 runs (10 atoms, 50 k-points): from 15 s (bands at 16 k-points) to 23 s (bands at 40 k-points) on 4 vCPUs (AMD EPYC), summing to 54 s.", "Together these used 36 vCPU-minutes."]}}